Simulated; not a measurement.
{"formula": "Ba2Pt4AgBi3", "space_group": "P-4m2", "property": "Bader charges", "method": {"name": "r²SCAN+rVV10, with Bader's analysis of the density", "program": "our DFT code", "known_error": "In our tests on over 100 crystals, our DFT code's and VASP's mean charges of an element differed by 0.01 e in the median, and by about 0.3 e at most, in perchlorates, where our DFT code's match a calculation with all the electrons."}, "notes": ["Sites are numbered by element in the order of the structure's list, and are given only where an element's atoms differ by 0.05 e or more.", "A Bader charge is not an oxidation state: in a salt it's usually smaller, and in an alloy it also counts how the atoms share the space.", "Our own script averages the atoms' charges, and gives any maximum of the density on a bond between two like atoms of a non-metal or metalloid to those atoms.", "Electrons between the atoms, as in an electride, count as an atom's unless the density has a maximum there.", "The values leave out spin–orbit coupling."], "values": {"mean_charges_e": {"Ba": 1.33, "Pt": -0.92, "Ag": -0.01, "Bi": 0.34}, "charges_of_unlike_sites_e": {"Pt1": -0.84, "Pt2": -0.86, "Pt3": -0.98, "Bi1": 0.25, "Bi2": 0.39}, "mean_basin_volumes_Å3": {"Ba": 26.0, "Pt": 26.1, "Ag": 20.3, "Bi": 24.6}}, "structure": {"cell": {"a": 4.841, "c": 10.692}, "sites": [["Ba", "2g", 0, 0.5, 0.2522], ["Pt", "1a", 0, 0, 0], ["Pt", "1b", 0.5, 0.5, 0], ["Pt", "2g", 0, 0.5, 0.6212], ["Ag", "1c", 0.5, 0.5, 0.5], ["Bi", "1d", 0, 0, 0.5], ["Bi", "2g", 0, 0.5, 0.8754]], "relaxed_in": "r²SCAN+rVV10", "starting_structure": "a calculated one from the Alexandria database"}, "ground_state": {"method": "r²SCAN+rVV10", "program": "our DFT code", "energy_above_hull_meV_per_atom": 51, "magnetic_order": "none"}, "run_times": {"this_property": ["Our DFT code, r²SCAN+rVV10 single point with Bader charges (10 atoms, 384 k-points): 69 s on 4 vCPUs (Intel Xeon)."]}}